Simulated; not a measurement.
{"formula": "Ca2Fe2O7", "space_group": "Fd-3m", "property": "magnetic ground state among collinear orders", "method": {"name": "r²SCAN+U (U = 2.5 eV on Fe)", "program": "dft", "known_error": "On oxides and halides with a U in our tests, it told rightly whether a magnet has a net moment or is an antiferromagnet in 158 of 184, missed measured ordered moments by 0.3 μB on average, and gave an order to 10 of 11 that really have none. Its competing phases and elements may have used any of our builds. Put on one zero, their energies agreed within 0.13 meV per atom in nine of ten, but about one magnetic run in fifty ended in another state."}, "notes": ["The moments are spins alone, and a site's is that within a sphere whose radius is about 0.4 of its atom's shortest bond.", "A label such as O1 counts that element's sites, in the structure's order.", "The polarisation is averaged over about 0.1 eV."], "caution": "Some of these results are doubtful; see the notes after them.", "structure": {"origin_choice": 2, "cell": {"a": 9.927}, "sites": [["Ca", "16c", 0, 0, 0], ["Fe", "16d", 0.5, 0.5, 0.5], ["O", "8a", 0.125, 0.125, 0.125], ["O", "48f", 0.4306, 0.125, 0.125]], "relaxed_in": "r²SCAN+U (U = 2.5 eV on Fe)", "starting_structure": "a guess, made by putting other elements into another crystal's structure, and relaxing or resizing it with learned potentials"}, "values": {"magnetic_order": "ferromagnetic", "kind_of_order_is_decided_in_this_method": true, "net_moment_μB_per_formula_unit": 6.0, "magnetisation_T": 0.57, "site_moments_μB": {"Fe": 3.03, "O1": -0.3, "O2": -0.05}, "spin_polarisation_at_fermi_level_percent": 100, "whole_band_gap_of_the_insulating_spin_eV": 1.28, "list_of_orders": [{"order": "parallel spins", "energy_meV_per_magnetic_atom": 0}, {"order": "spins opposed in 1/4 of the Fe–Fe pairs at 3.51 Å and half at 6.08 Å", "energy_meV_per_magnetic_atom": 27}, {"order": "spins opposed in 2/3 of the Fe–Fe pairs at 3.51 Å and 2/3 at 6.08 Å", "energy_meV_per_magnetic_atom": 32}, {"order": "spins opposed in 1/3 of the Fe–Fe pairs at 3.51 Å and 2/3 at 6.08 Å", "energy_meV_per_magnetic_atom": 33}]}, "ground_state": {"method": "r²SCAN+U", "program": "dft", "energy_above_hull_meV_per_atom": 145}, "notes_on_the_results": {"notes": ["By their coarse meshes of k-points, the list's energies can be several meV off.", "Another structure of this formula, one built by analogy with a form of Ca₂Os₂O₇, in space group Imma, lies 10 meV per atom below the crystal.", "This is the lowest state found from six collinear starts. The list's distances and energies, per Fe, are from rougher runs with fewer k-points, on the structure relaxed from parallel spins. With the two compared states relaxed and with the full k-points, the best other state lies 25 meV per Fe higher. The list leaves out further states, from +46 up.", "The electrons with a U may settle in several states, and this is the lowest that a search found in this cell.", "It is a half-metal, with its gap in the minority spin.", "The crystal comes out as a metal with its U, which suits insulators: a U favours moments, and an order of charges or orbitals that would open a gap can be missed."]}}